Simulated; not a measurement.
{"formula": "BaRhIrSb2", "space_group": "I-4m2", "property": "electric field gradients and quadrupole couplings", "method": {"name": "r²SCAN+rVV10", "program": "dft", "known_error": "These runs use's own PAW data, which differ from the ground state's."}, "notes": ["The gradients are for atoms at rest. Vzz is the tensor's principal value of largest size. A coupling is the size of eQVzz/h, for the isotope's tabulated quadrupole moment Q (Stone, IAEA, INDC(NDS)-0833, 2021).", "Spin–orbit coupling is left out, which can move the gradients at and beside Ir and Sb. In our tests it moved some heavy elements' by next to nothing, and Bi's in Bi₂Se₃ by over half."], "caution": "Some of these results are doubtful; see the notes after them.", "structure": {"cell": {"a": 4.228, "c": 13.704}, "sites": [["Ba", "2a", 0, 0, 0], ["Rh", "2c", 0, 0.5, 0.25], ["Ir", "2d", 0, 0.5, 0.75], ["Sb", "4e", 0, 0, 0.36]], "relaxed_in": "r²SCAN+rVV10", "starting_structure": "a calculated one from the Alexandria database"}, "values": {"sites": {"Ba": {"Vzz_1e21_V_per_m2": -5.56, "asymmetry": 0.0, "isotope": "137Ba", "quadrupole_coupling_size_MHz": 31.7, "highest_NQR_line_MHz": 15.9}, "Rh": {"Vzz_1e21_V_per_m2": null}, "Ir": {"Vzz_1e21_V_per_m2": 1.97, "asymmetry": 0.0, "Vzz_axis": "along c", "isotope": "191Ir", "quadrupole_coupling_size_MHz": 38.8, "highest_NQR_line_MHz": 19.4}, "Sb": {"Vzz_1e21_V_per_m2": -5.41, "asymmetry": 0.06, "isotope": "121Sb", "quadrupole_coupling_size_MHz": 71.1, "highest_NQR_line_MHz": 21.3}}}, "ground_state": {"method": "r²SCAN+rVV10", "program": "dft", "energy_above_hull_meV_per_atom": 58, "magnetic_order": "none"}, "notes_on_the_results": {"notes": ["In 10²¹ V/m², Vzz comes out as +0.01 (asymmetry 0.00) at Rh. That isn't given as a value, since it changes much with the k-points.", "At Ir, a coarser mesh of k-points changes the gradient by 6%.", "By Löwdin's projections in the DFT code, Ir's d orbitals hold 8.17 electrons, and dxy + dx²−y² − (dxz + dyz)/2 − dz² is −0.12, with z along the axis of Vzz. These counts move charge from anions to cations, so they compare only between sites with like neighbours, and to about 0.03 electron. A positive imbalance makes Vzz more positive, but uneven p orbitals, which aren't counted, often outweigh it.", "The gradient at Ir is less sure than the known error says.", "At Ba and Sb, a coarser mesh of k-points may change the gradient by up to a quarter, or by 0.04 × 10²¹ V/m² where it is small."]}, "run_times": {"this_property": ["r²SCAN+rVV10 single point with electric field gradients (5 atoms, 3,200 k-points): 2.0 min on 4 vCPUs (Intel Xeon).", "r²SCAN+rVV10 single point with electric field gradients on a coarser k-mesh as a check (5 atoms, 1,728 k-points): 31 s on 4 vCPUs (Intel Xeon).", "r²SCAN+rVV10 single point (5 atoms, 800 k-points): 23 s on 4 vCPUs (AMD EPYC).", "Together these used 12 vCPU-minutes."]}}